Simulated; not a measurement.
{"formula": "VWFe2", "space_group": "P4/mmm", "property": "electric field gradients and quadrupole couplings", "method": {"name": "r²SCAN", "program": "dft", "known_error": "In our tests on 74 crystals, none a known magnet or with a U, 83 quadrupole couplings lay typically 10% from the measured ones, but small ones can be far off, and in four salts with nearly degenerate d orbitals Fe's Mössbauer splittings were mostly 1.6 to 3 times too large."}, "notes": ["The gradients are for atoms at rest. Vzz is the tensor's principal value of largest size. A coupling is the size of eQVzz/h, for the isotope's tabulated quadrupole moment Q (Stone, IAEA, INDC(NDS)-0833, 2021).", "Spin–orbit coupling is left out, which can move the gradients at and beside W. In our tests it moved some heavy elements' by next to nothing, and Bi's in Bi₂Se₃ by over half.", "We haven't compared a gradient at W with measurement, so the known error doesn't cover it.", "The gradients are those of the magnetic state, whose order, uneven filling of the orbitals or slight distortion can give a site a gradient or an asymmetry that the structure's symmetry forbids. Where it makes a site's atoms differ, the largest is given. An NQR line leaves out the hyperfine field of that order, which would split it.", "The remaining notes are on the crystal's structure and ground state.", "r²SCAN puts the magnetic metals Cr, Fe and Co too low in energy beside many of their compounds, so one that has been made can seem unstable, most of all where that element is among its competing phases.", "r²SCAN can give a metal moments that are too large, or that the real one lacks, and can choose the wrong order."], "caution": "Some of these results are doubtful; see the notes after them.", "values": {"sites": {"V": {"Vzz_1e21_V_per_m2": -0.91, "asymmetry": 0.0, "Vzz_axis": "along c", "isotope": "51V", "quadrupole_coupling_size_MHz": 1.14, "highest_NQR_line_MHz": 0.245}, "W": {"Vzz_1e21_V_per_m2": 4.47, "asymmetry": 0.0}, "Fe": {"Vzz_1e21_V_per_m2": -0.99, "asymmetry": 0.0}}}, "structure": {"cell": {"a": 2.961, "c": 5.995}, "sites": [["V", "1a", 0, 0, 0], ["W", "1b", 0, 0, 0.5], ["Fe", "2h", 0.5, 0.5, 0.2355]], "relaxed_in": "r²SCAN", "starting_structure": "a calculated one from the Alexandria database"}, "ground_state": {"method": "r²SCAN", "program": "dft", "energy_above_hull_meV_per_atom": 198, "magnetic_order": "ferrimagnetic"}, "notes_on_the_results": {"notes": ["By Löwdin's projections, V's d orbitals hold 3.96 electrons, and dxy + dx²−y² − (dxz + dyz)/2 − dz² is −0.03, with z along the axis of Vzz. These counts move charge from anions to cations, so they compare only between sites with like neighbours, and to about 0.03 electron. A positive imbalance makes Vzz more positive, but uneven p orbitals, which aren't counted, often outweigh it.", "At W and Fe, a coarser mesh of k-points may change the gradient by up to a quarter, or by 0.04 × 10²¹ V/m² where it is small."]}, "run_times": {"this_property": ["r²SCAN single point with electric field gradients, 2 runs (4 atoms, spin-polarised): 45 s (7,200 k-points) and 99 s (18,772 k-points) on 16 vCPUs (AMD EPYC).", "r²SCAN single point (4 atoms, 3,872 k-points, spin-polarised): 87 s on 4 vCPUs (AMD EPYC).", "Together these used 44 vCPU-minutes."]}}